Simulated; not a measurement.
{"formula": "Li2Cd2SbP", "space_group": "R3m", "property": "a calculation that gave no result", "of": {"calculation": "an absorption spectrum with spin–orbit coupling", "settings": {"gap": "HSE06", "wavelength": 589, "thickness": 500}}, "method": {"name": "an absorption spectrum with spin–orbit coupling, for the crystal as relaxed in r²SCAN", "program": "dft"}, "notes": ["The remaining notes are on the crystal's structure and ground state.", "The ground state's two gaps alone don't show whether spin–orbit coupling has inverted the bands.", "With spin–orbit coupling a gap in r²SCAN is usually too narrow, unless the bands are inverted, so it needn't be nearer the real one than the gap without."], "caution": "The crystal's structure or ground state is in some doubt; see the notes after the results.", "structure": {"cell": {"a": 4.525, "c": 22.137}, "sites": [["Li", "3a", 0, 0, 0], ["Li", "3a", 0, 0, 0.488], ["Cd", "3a", 0, 0, 0.2368], ["Cd", "3a", 0, 0, 0.7484], ["Sb", "3a", 0, 0, 0.6185], ["P", "3a", 0, 0, 0.1179]], "relaxed_in": "r²SCAN", "starting_structure": "a calculated one, made by putting other elements into a structure from the Materials Project or the Crystallography Open Database and relaxing it with the learned potential PET-OMat"}, "ground_state": {"method": "r²SCAN", "program": "dft", "energy_above_hull_meV_per_atom": 35, "magnetic_order": "none"}, "notes_on_the_results": {"notes": ["With spin–orbit coupling r²SCAN's bands have no gap, against 0.15 eV without it, and a metal's spectrum with the coupling hasn't been set up here.", "The remaining notes are on the crystal's structure and ground state.", "In r²SCAN, a gap as narrow as this crystal's is often half the real one, or less."]}, "run_times": {"this_calculation": ["r²SCAN single point (6 atoms, 64 k-points): 6 s on 4 vCPUs (Intel Xeon).", "r²SCAN+SOC single point with band energies (6 atoms, 108 k-points, with a search for the band edges over many further k-points): 5 s on 16 vCPUs (AMD EPYC).", "Together these used 1.7 vCPU-minutes."]}}